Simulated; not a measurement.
{"material": "amorphous Ta₆₂Hf₂₈Zr₁₀ oxide", "family": "amorphous high-κ oxides", "design": {"base": "Ta", "second": "Hf", "second_percent": 28, "third": "Zr", "third_percent": 10, "fourth": null, "fourth_percent": 0, "nitrogen": 0}, "nominal_atomic_percent": {"Hf": 8.46, "O": 69.79, "Ta": 18.73, "Zr": 3.02}, "method": "One cell of this glass, which learned potentials quenched from the melt and DFT then relaxed. One cell's values scatter about the glass's. Springs kept the hot anions from pairing. So fast a quench leaves more disorder than a real glass has, and the composition may really crystallise or unmix. VASP then calculated the cells in r²SCAN+rVV10 at one k-point, without spin. A cell counts as relaxed if no force is over 0.15 eV/Å. A learned potential proposes how the ions follow a strain or a field, and directions in which it slides are pinned. That can leave one cell's modulus a fifth too high. The moduli are Voigt's averages, an upper bound. Neighbours are counted within 1.32 times the cation's usual distance to its three nearest anions, and their means are over the cations. The mean bond length averages each kind of bond's median. The formation energy is from the elements' crystals and molecules, whose runs had their own cutoff and k-meshes, with no correction. The electrons' responses are plain r²SCAN's. The spectrum is of independent electrons on a finer mesh, with the empty bands raised by HSE06's shift. Tauc's line is fitted where α is 30,000 to 200,000 per cm, and no gap is given where it ends well below the cells' lowest transitions. The index is at 633 nm, from ε∞ in a finite field, with that spectrum's dispersion.", "check_against_measurements": {"summary": "Against measurements on dense films and bulk glasses of oxides and oxynitrides, this method's mean error, and its root-mean-square error in a change, were: density 1% low and 5% (45 cases); Young's modulus 18% low and 21% (29 cases); index 1% high and 3% (34 cases); dielectric constant κ 3% low and 37% (76 cases); Tauc gap 13% low and 23% (31 cases, and 1 with no value). Over amorphous materials of all sorts, they were 1% high and 2% for 50 bond lengths, and 1% high and 13% for 53 coordination numbers. No formation energy or thermal conductivity was compared.", "properties": {"density": {"bar": "met", "least_change_taken_as_resolved": "12%"}, "Young's modulus": {"bar": "missed, with an error in a change of 21% (23% among films), against a bar of 11% and 64% for predicting no change", "least_change_taken_as_resolved": "26%"}, "refractive index": {"bar": "missed, with an error in a change of 4.1% among films, against a bar of 3.5% and 19% for predicting no change", "least_change_taken_as_resolved": "7%"}, "dielectric constant κ": {"bar": "missed, with an error in a change of 37% (45% among films), against a bar of 15% and 90% for predicting no change", "least_change_taken_as_resolved": "57%"}, "Tauc gap": {"bar": "missed, with an error in a change of 23%, against a bar of 9% and 39% for predicting no change", "least_change_taken_as_resolved": "26%"}, "mean bond length": {"bar": "missed, with an error in a change of 2.7% among films, against a bar of 2% and 22% for predicting no change", "least_change_taken_as_resolved": "4%"}, "mean coordination number": {"bar": "missed, with an error in a change of 13% (15% among films), against a bar of 10% and 69% for predicting no change", "least_change_taken_as_resolved": "17%"}}}, "atoms_in_the_cell": {"Hf": 8, "O": 72, "Ta": 20, "Zr": 3}, "density_g_per_cm3": 7.737, "youngs_modulus_gpa": 98.934, "mean_coordination": 5.871, "mean_bond_length_angstrom": 2.017, "formation_energy_ev_per_atom": -3.232, "static_dielectric_constant": 19.014, "refractive_index": 2.09, "tauc_gap_ev": 4.923, "bulk_modulus_gpa": 83.4, "shear_modulus_gpa": 37.985, "electronic_dielectric_constant": 4.205, "hse06_gap_between_levels_at_gamma_ev": 4.555, "failures": [], "structure_from_the_learned_potential": {"cubic_cell_side_angstrom": 11.194, "positions_angstrom": {"Hf": [[8.833, 1.692, 5.58], [1.073, 9.823, 10.572], [3.427, 7.606, 0.462], [9.218, 2.347, 0.199], [9.648, 4.871, 3.123], [7.248, 7.418, 1.701], [1.699, 0.217, 5.791], [0.63, 4.202, 5.553]], "O": [[3.423, 1.128, 6.414], [7.403, 6.614, 5.882], [0.72, 9.535, 6.338], [5.039, 0.019, 4.738], [9.333, 5.537, 7.785], [1.098, 2.175, 5.09], [10.544, 9.514, 2.843], [5.483, 3.2, 6.524], [4.615, 3.883, 0.499], [7.324, 2.946, 0.659], [1.445, 8.411, 3.958], [8.176, 2.75, 7.087], [3.208, 4.045, 2.893], [6.394, 11.112, 7.305], [9.978, 3.133, 4.836], [1.75, 5.995, 4.909], [2.693, 3.997, 6.119], [0.49, 4.112, 3.511], [5.57, 8.71, 6.258], [0.857, 10.798, 1.065], [9.177, 0.503, 0.993], [8.605, 6.586, 2.754], [6.311, 7.999, 3.473], [8.183, 7.032, 10.723], [8.03, 10.284, 9.645], [1.227, 0.056, 3.865], [10.576, 1.93, 9.942], [9.897, 0.845, 3.683], [7.749, 4.11, 3.045], [7.195, 1.968, 4.581], [1.557, 0.312, 9.608], [5.442, 10.85, 10.384], [5.151, 1.695, 8.784], [10.769, 9.718, 9.026], [2.558, 2.3, 8.654], [3.784, 7.355, 5.036], [5.244, 8.527, 0.93], [8.224, 9.172, 1.201], [9.601, 8.515, 5.65], [3.754, 1.028, 0.556], [1.576, 8.215, 1.284], [7.666, 1.827, 9.548], [4.296, 6.386, 10.349], [0.356, 0.675, 7.256], [5.225, 2.396, 2.649], [9.172, 11.112, 6.596], [6.037, 0.029, 1.809], [0.235, 3.423, 7.463], [2.078, 5.87, 0.278], [7.645, 10.748, 3.648], [2.301, 3.318, 11.139], [3.18, 9.735, 10.878], [10.091, 5.649, 5.058], [1.742, 7.91, 9.96], [2.696, 7.508, 7.489], [5.199, 5.478, 4.333], [1.626, 1.982, 2.193], [7.121, 4.883, 9.176], [10.724, 5.823, 1.602], [3.55, 6.75, 2.327], [2.024, 5.106, 8.904], [9.073, 8.17, 8.022], [10.069, 2.977, 1.953], [4.431, 4.111, 8.706], [10.671, 8.594, 0.158], [3.913, 10.382, 8.202], [3.028, 9.744, 5.723], [3.311, 10.054, 2.36], [10.806, 6.483, 9.804], [9.447, 4.25, 10.633], [0.305, 6.964, 6.878], [6.284, 5.706, 1.346]], "Ta": [[3.202, 2.681, 1.44], [0.622, 1.972, 8.581], [5.787, 7.23, 5.014], [9.245, 6.778, 6.328], [6.151, 0.841, 3.565], [3.769, 2.934, 7.14], [1.287, 9.812, 2.625], [1.331, 6.739, 8.51], [10.153, 9.659, 7.124], [4.604, 10.339, 1.029], [8.794, 5.57, 9.61], [0.428, 6.818, 0.412], [1.947, 7.914, 5.683], [4.728, 10.362, 6.518], [6.707, 0.277, 9.138], [9.029, 10.484, 2.381], [3.514, 4.698, 10.253], [6.353, 3.903, 1.854], [3.369, 5.679, 3.78], [0.113, 2.134, 3.366]], "Zr": [[9.14, 8.751, 10.1], [3.567, 0.574, 9.626], [6.646, 3.217, 8.212]]}}, "structure_relaxed_by_dft": {"cubic_cell_side_angstrom": 11.158, "positions_angstrom": {"Hf": [[8.804, 1.684, 5.57], [1.09, 9.782, 10.539], [3.459, 7.567, 0.45], [9.13, 2.356, 0.197], [9.612, 4.847, 3.131], [7.225, 7.403, 1.674], [1.669, 0.219, 5.773], [0.621, 4.19, 5.537]], "O": [[3.411, 1.119, 6.363], [7.378, 6.55, 5.859], [0.694, 9.512, 6.332], [5.003, 11.127, 4.708], [9.319, 5.484, 7.768], [1.064, 2.15, 5.089], [10.518, 9.467, 2.822], [5.488, 3.197, 6.464], [4.612, 3.86, 0.465], [7.266, 2.932, 0.774], [1.41, 8.371, 3.951], [8.149, 2.723, 7.083], [3.194, 4.046, 2.819], [6.357, 11.083, 7.263], [9.933, 3.126, 4.801], [1.703, 5.992, 4.919], [2.735, 3.991, 5.962], [0.511, 4.084, 3.506], [5.554, 8.651, 6.243], [0.848, 10.762, 1.059], [9.155, 0.513, 0.987], [8.591, 6.559, 2.713], [6.296, 7.967, 3.454], [8.136, 7.042, 10.713], [8.107, 10.35, 9.525], [1.215, 0.06, 3.84], [10.511, 1.967, 9.907], [9.844, 0.824, 3.67], [7.697, 4.125, 3.121], [7.167, 1.944, 4.563], [1.553, 0.337, 9.594], [5.458, 10.81, 10.323], [5.149, 1.71, 8.721], [10.75, 9.668, 9.03], [2.58, 2.303, 8.589], [3.76, 7.304, 5.025], [5.27, 8.492, 0.91], [8.22, 9.164, 1.148], [9.529, 8.493, 5.668], [3.763, 1.007, 0.53], [1.607, 8.186, 1.275], [7.611, 1.901, 9.579], [4.318, 6.365, 10.284], [0.326, 0.685, 7.247], [5.155, 2.367, 2.669], [9.107, 11.071, 6.596], [6.063, 0.048, 1.772], [0.258, 3.423, 7.437], [2.118, 5.827, 0.257], [7.605, 10.665, 3.651], [2.295, 3.283, 11.047], [3.196, 9.685, 10.842], [10.069, 5.617, 5.052], [1.749, 7.865, 9.945], [2.672, 7.498, 7.475], [5.177, 5.426, 4.277], [1.616, 1.973, 2.161], [7.087, 4.927, 9.154], [10.742, 5.788, 1.643], [3.527, 6.737, 2.333], [2.038, 5.065, 8.836], [9.038, 8.106, 8.061], [9.998, 2.975, 1.968], [4.444, 4.118, 8.617], [10.665, 8.541, 0.168], [3.878, 10.354, 8.175], [2.992, 9.706, 5.698], [3.32, 10.031, 2.352], [10.797, 6.41, 9.795], [9.353, 4.282, 10.684], [0.271, 6.965, 6.874], [6.237, 5.701, 1.368]], "Ta": [[3.196, 2.667, 1.407], [0.629, 1.973, 8.577], [5.769, 7.174, 4.985], [9.214, 6.738, 6.328], [6.121, 0.816, 3.553], [3.768, 2.931, 7.053], [1.309, 9.761, 2.612], [1.309, 6.701, 8.497], [10.094, 9.626, 7.141], [4.62, 10.308, 1.012], [8.771, 5.59, 9.594], [0.46, 6.776, 0.43], [1.92, 7.892, 5.685], [4.708, 10.301, 6.486], [6.706, 0.318, 9.089], [9.013, 10.468, 2.397], [3.528, 4.677, 10.191], [6.287, 3.915, 1.947], [3.324, 5.648, 3.784], [0.113, 2.119, 3.34]], "Zr": [[9.088, 8.78, 10.151], [3.568, 0.599, 9.577], [6.617, 3.257, 8.193]]}}, "run_times": ["melt and quench on the learned potential PET-MAD-S 1.6 (with VASP's single points, to correct its pressure), 6 runs (96 to 103 atoms): 6,347 to 7,674 s each on 4 vCPUs (AMD EPYC).", "r²SCAN+rVV10 relaxation in VASP, 6 runs (96 to 103 atoms): 267 to 2,625 s each on 16 vCPUs (AMD EPYC, Intel Xeon).", "r²SCAN response to a field in VASP, 4 runs (96 to 103 atoms): 1,838 to 2,195 s each on 16 vCPUs (AMD EPYC).", "r²SCAN+rVV10 force constants in VASP, 4 runs (96 to 103 atoms): 531 to 863 s each on 16 vCPUs (AMD EPYC).", "r²SCAN+rVV10 elastic constants in VASP, 6 runs (96 to 103 atoms): 1,015 to 1,572 s each on 16 vCPUs (AMD EPYC, Intel Xeon).", "HSE06 levels in VASP, 4 runs (96 to 103 atoms): 235 to 398 s each on 16 vCPUs (AMD EPYC, Intel Xeon).", "r²SCAN optical spectrum in VASP, 4 runs (96 to 103 atoms): 697 to 899 s each on 16 vCPUs (AMD EPYC)."]}